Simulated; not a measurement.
{"material": "A free film of rutile (P4₂/mnm) TiO2 with (100) faces, 5 layers of cations thick, at its crystal's own lattice, bare", "series": ["A free film of rutile (P4₂/mnm) TiO2 with (100) faces, at its crystal's own lattice, bare. What changes is the thickness.", "A free film of a compound in the phase rutile (P4₂/mnm) with (100) faces, 5 layers of cations thick, at its crystal's own lattice, bare. What changes is the compound."], "method": "Plane-wave PAW DFT in VASP 6.6.1, with static nuclei and a 600 eV cutoff, on a neutral periodic film of Ti5O10 with 14 Å of vacuum and a dipole correction. It was cut from the crystal's r²SCAN+rVV10 structure (indexed on a cell of 4.584, 4.584 and 2.951 Å at 90.0°, 90.0° and 90.0°), with a face of 2.951 × 4.584 Å at 90.0°. Energies are on a 3×2 k-mesh that is shifted off Γ. Levels are on a 4×4 one with Γ, which can miss a band's edge, and so are HSE06's energies, as differences from r²SCAN+rVV10's. One-shot HSE06 is HSE06's energy and levels on r²SCAN+rVV10's orbitals, without self-consistency. There is no vibrational energy, substrate or electrode. The learned potential PET-MAD, with an electrostatic term of ours, relaxed 129 arrangements of a face on 1 cut between the layers of cations, with the inside held, and then 10 whole films. With its steps, r²SCAN+rVV10 relaxed 1 structure. No larger cell was searched, and no other phase unless the film fell into it. Every atom was free, with no symmetry. The other functionals' values are single points on that structure and on its crystal's. By our own marks, a film keeps its phase if at most a twentieth of its middle layers' bonds break, as few are new, and as vectors they lie within 0.35 Å of the crystal's on average. A bond that moves by over 1.2 Å counts as broken.", "known_errors": ["r²SCAN+rVV10's bare surface energies, as means over Wulff shapes, against 17 measured on oxides, nearly all by calorimetry on powders: 28% off on average (our mark is 25%), and 7 are too large in size; the changes between them are 79% off (mark 50%), and 37 of 49 go the right way. This missed our marks. The measurements disagree too: monoclinic ZrO2 has 3.45 J/m² by its heat of solution (Radha et al., 2009), and 1.93 by that of adsorbing water (Drazin and Castro, 2015).", "r²SCAN+rVV10's shifts of the outer atoms, against 18 from diffraction on TiO2, Al2O3, MgO and ZnO: 64% off on average (our mark is 40%), and 12 are too large in size; 16 of 18 have the right sign. This missed our marks.", "The crystals' ionisation energies in HSE06, one-shot or self-consistent, against 9 from photoemission on oxides and GaN: 7% off on average (our mark is 10%), and 3 are too large in size; the changes between them are 71% off (mark 50%), and 24 of 27 go the right way. This missed our marks.", "A search with twice the effort, from another seed, found a lower form, by over 0.02 J/m², in 0 of 40 bare films that keep their phase. The largest gain was 0.00 J/m², or 0% of their mean surface energy.", "The records give the forms so found, but a film with no such start may have missed as much.", "In PBEsol, Quantum ESPRESSO's energies for each area differ from VASP's by 1.1% on average, in 82 of our bare films.", "On average over the 83 of our bare TiO2 films that had both, one-shot HSE06 differs from self-consistent HSE06 by 1.2% in the energy for each area, -0.04 eV (-0.4%) in the ionisation energy and +0.40 eV (+10.1%) in the gap.", "All these functionals put the anatase, brookite and α-PbO₂-type crystals under rutile, but calorimetry has the first two 27 and 7 meV per cation over it (Ranade et al., 2002), so comparisons of TiO2's phases are biased against rutile."], "thickness_at_the_crystal's_density_nm": 1.15, "r²SCAN+rVV10_phase": "Of the 12 bonds that its middle has as cut, it has broken 0, and it has made 0 new. As vectors they lie 0.04 Å from the crystal's. The coordination there is 5.9. So it keeps its phase.", "energies": {"about": "The film's energy over that of its crystal, for the area of its two faces, so it's their mean.", "surface_energy_J_per_m2": {"r²SCAN+rVV10": 1.193, "r²SCAN": 0.954, "PBEsol": 0.847, "LDA": 1.103, "one-shot HSE06": 0.79, "HSE06": 0.8, "spread_as_percent_of_the_main_value": 34}, "the_compound's_usual_phase": "rutile (P4₂/mnm)", "the_film's_energy_over_that_phase's_crystal_meV_per_cation": {"r²SCAN+rVV10": 402.8, "r²SCAN": 322.0, "PBEsol": 286.0, "LDA": 372.6, "one-shot HSE06": 266.7, "HSE06": 270.1}}, "r²SCAN+rVV10_stress": {"about": "The film's stress beyond its crystal's, as the mean of its two faces. It's positive where a face would shrink, and x is along the cell's first axis.", "surface_stress_N_per_m": {"xx": 1.99, "yy": -1.25, "xy": 0.06}}, "levels_eV": {"the_top's_vacuum_over_the_bottom's": {"r²SCAN+rVV10": 0.0, "r²SCAN": 0.0, "PBEsol": 0.0, "LDA": 0.0, "HSE06": 0.0}, "about_the_edges": "Against the vacuum beside each face. The film's own edges are its last filled and first empty levels, wherever in the film they lie. The crystal's edges are those of the bulk, placed by the mean potential at the middle layers' cations, so they leave out surface states and confinement.", "the_film's_own_edges": {"r²SCAN+rVV10": {"top": {"ionisation_energy": 7.94, "electron_affinity": 5.47}, "bottom": {"ionisation_energy": 7.94, "electron_affinity": 5.46}, "gap": 2.47}, "one-shot HSE06": {"top": {"ionisation_energy": 8.63, "electron_affinity": 4.55}, "bottom": {"ionisation_energy": 8.63, "electron_affinity": 4.55}, "gap": 4.08}, "HSE06": {"top": {"ionisation_energy": 8.7, "electron_affinity": 5.03}, "bottom": {"ionisation_energy": 8.7, "electron_affinity": 5.03}, "gap": 3.67}}, "the_crystal's_edges": {"r²SCAN+rVV10": {"top": {"ionisation_energy": 7.71, "electron_affinity": 5.5}, "bottom": {"ionisation_energy": 7.7, "electron_affinity": 5.5}, "gap": 2.2}, "one-shot HSE06": {"top": {"ionisation_energy": 8.39, "electron_affinity": 4.58}, "bottom": {"ionisation_energy": 8.39, "electron_affinity": 4.58}, "gap": 3.81}, "HSE06": {"top": {"ionisation_energy": 8.47, "electron_affinity": 5.09}, "bottom": {"ionisation_energy": 8.47, "electron_affinity": 5.09}, "gap": 3.38}}}, "r²SCAN+rVV10_structure": {"about": "Coordinations are Hoppe's effective ones, with their weighted bond lengths. An anion's charge is Bader's, with its hydrogens'. A face's anions are those down to 1.2 Å under its outer layer of cations.", "space_group_within_0.05_A": "P2/m", "its_cut_leaves_two_like_faces": true, "the_crystal": {"coordination": 6.0, "bond_A": 1.954, "bader_charge_e": 2.37, "anions": ["4 O on 3 cations at 1.95 Å, -1.18 e"]}, "layers_of_cations_from_the_top": {"coordination": [4.5, 5.8, 5.9, 5.8, 4.5], "bond_A": [1.885, 1.942, 1.956, 1.942, 1.885], "bader_charge_e": [2.28, 2.36, 2.36, 2.36, 2.28]}, "spacings_between_them_A": [2.24, 2.314, 2.314, 2.24], "their_changes_from_the_crystal's_percent": [-2.3, 1.0, 1.0, -2.3], "each_face's_anions_and_any_foreign_ones_inside": {"top": ["1 O on 2 cations at 1.84 Å, -1.06 e", "1 O on 3 cations at 1.99 Å, -1.20 e"], "bottom": ["1 O on 2 cations at 1.84 Å, -1.06 e", "1 O on 3 cations at 1.99 Å, -1.20 e"]}, "cell_A": [[2.951, 0.0, 0.0], [0.0, 4.584, 0.0], [0.0, 0.0, 25.0]], "fractional_positions": {"O": "0.4976 0.1331 0.7209; 0.4974 0.7616 0.6510; 0.9977 0.2839 0.6267; 0.9977 0.6965 0.5574; 0.4971 0.1971 0.5352; 0.4970 0.8046 0.4648; 0.9975 0.3052 0.4426; 0.9974 0.7179 0.3733; 0.4973 0.2401 0.3490; 0.4971 0.8687 0.2791", "Ti": "0.9977 0.0223 0.6822; 0.4983 0.5102 0.5926; 0.0042 0.0009 0.5000; 0.4985 0.4916 0.4074; 0.9971 0.9795 0.3179"}}, "run_times": ["a crystal's r²SCAN+rVV10 relaxation in VASP, with steps from PET-MAD (6 atoms): 218 s on 8 vCPUs (AMD EPYC).", "a search of the faces with the learned potential PET-MAD, 2 runs (15 atoms): 74 to 118 s each on 16 vCPUs (AMD EPYC).", "a film's r²SCAN+rVV10 relaxation in VASP, with steps from PET-MAD (15 atoms): 368 s on 8 vCPUs (AMD EPYC).", "a film's single points in VASP, in r²SCAN+rVV10, r²SCAN, PBEsol and the LDA, with Bader's charges by critic2 (15 atoms): 461 s on 8 vCPUs (AMD EPYC).", "a film's one-shot HSE06 single point in VASP, after one in r²SCAN+rVV10 (15 atoms): 202 s on 16 vCPUs (AMD EPYC).", "a film's HSE06 single point in VASP, after one in r²SCAN+rVV10 (15 atoms): 3,445 s on 16 vCPUs (AMD EPYC).", "a crystal's single points in VASP, in r²SCAN+rVV10, r²SCAN, PBEsol and the LDA, with Bader's charges by critic2, 2 runs (6 atoms): 78 to 170 s each on 8 vCPUs (AMD EPYC, Intel Xeon).", "a crystal's one-shot HSE06 single point in VASP, after one in r²SCAN+rVV10, 2 runs (6 atoms): 182 to 351 s each on 8 vCPUs (AMD EPYC).", "a crystal's HSE06 single point in VASP, after one in r²SCAN+rVV10 (6 atoms): 1,736 s on 16 vCPUs (AMD EPYC).", "a crystal's HSE06 single point in VASP, after one in r²SCAN+rVV10 (6 atoms): 2,179 s on 32 vCPUs (AMD EPYC)."]}